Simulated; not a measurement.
{"material": "Fd-3m NdMg₂(111) on P6₃/mmc C(0001)", "family": "joints between two conductors", "design": {"substrate": "C P6_3/mmc", "film": "NdMg2", "fit": 1}, "method": "One abrupt interface between two stoichiometric slabs in vacuum, at 0 K, with the film strained to the substrate. Indices are on the axes of each space group's standard setting. Each crystal was relaxed beforehand in r²SCAN+rVV10 in VASP. The learned potential PET-MAD ranked its faces and endings, and with D3 chose the arrangement, and but for magnetic metals and some other magnets set the film's thinning and inner displacements and each slab's far face, which DFT holds as they are. r²SCAN+rVV10 in our DFT code (PAW, 480 eV, dipole correction) relaxed up to 6 Å on each side of the interface, and the same atoms of each slab alone, for up to three pairs of endings. The values are those of the pair with the highest work of separation less the cost of its two cuts, which is the potential's less what the bare slabs gain in DFT.", "check_against_measurements": {"summary": "The works were compared with published values for 30 pairs. The 6 pairs of solid elements, whose values rest on estimated surface energies, were 0.27 J/m² off (root mean square), but the 24 of a metal on a carbide, nitride or boride, mostly measured as liquid drops and then raised by 28% (the median by which the solid metals' calculated surface energies exceed their liquids' measured surface tensions), were 1.3 J/m² too high on average, and their differences hardly beat predicting none (1.15 against 1.26 J/m²). The work functions of 41 faces, nearly all of elements, were 0.31 eV off, and 0.11 eV too low on average. Works between other compounds, and the distance, are unchecked. About a fifth of the library was added after this comparison: most of its magnets, ordered alloys and semimetals, every crystal of over 24 atoms, and those with Pr, Nd or a noble gas.", "properties": {"work of separation": {"bar": "missed, with an error in a change of 1.18 J/m², against a bar of 0.45 and 1.44 for predicting no change", "least_change_taken_as_resolved": "1.45 J/m²"}, "contact potential": {"bar": "missed, with an error in a change of 0.41 eV, against a bar of 0.30 and 0.82 for predicting no change", "least_change_taken_as_resolved": "0.45 eV"}}}, "warnings": ["The 4f electrons of Nd are held in the core, as for a trivalent atom, by pslibrary's PAW files with an added f projector that was set by agreement with VASP.", "Nothing tests how far the two crystals would react in time, or whether this interface could be grown. Other faces, endings or oxygen contents can give very different values."], "caution": "Some of these results are doubtful; see the notes after them.", "substrate": {"formula": "C", "space_group": "P6_3/mmc", "lattice_lengths_A": [2.456, 2.456, 6.64], "face": "(0001)", "cells_in_the_ending": 1, "outer_planes_before_relaxing": "C₂, C₂ at 3.3 Å", "bare_work_function_eV": 4.3}, "film": {"formula": "NdMg2", "space_group": "Fd-3m", "lattice_lengths_A": [8.653, 8.653, 8.653], "face": "(111)", "cells_in_the_ending": 1, "outer_planes_before_relaxing": "Nd, Mg at 0.6 Å, Nd at 1.2 Å", "on_the_relaxed_bare_face": "each element's outermost atom lies at a depth of 0.0 Å for Nd and 0.3 Å for Mg", "note": "The lattice lengths are the unstrained crystal's, and the bare levels the strained film's.", "bare_work_function_eV": 3.29}, "fit": "3 cells of NdMg₂(111) on 19 of C(0001), with [1-21] along [7-810], in 99.3 Å² and 206 atoms; the film is strained by +1.0% and +1.0% in the plane and −0.9% along its normal", "values": {"work_of_separation_J_per_m2": 0.92, "shortest_distance_across_A": 2.58, "contact_potential_eV": -1.01}, "standard_errors": {"contact_potential_eV": 0.13}, "definitions": {"work_of_separation_J_per_m2": "The energy to part the interface into two relaxed slabs, with the film still strained.", "shortest_distance_across_A": "The shortest distance between an atom of the substrate and one of the film.", "contact_potential_eV": "The film's work function less the substrate's, on the bare faces that join.", "standard_errors": "Rough allowances for tied endings, a field in a slab, charge in r²SCAN's bands or a semimetal's gap on the k-mesh. They aren't statistical, and leave out the method's own error."}, "search": ["the learned potential PET-MAD, with D3's dispersion, relaxed 32 placings of 2 pairs of endings, and has a work of separation of 0.55 J/m² for this one", "C ends, before relaxing and in one cell of its face, in C₂, C₂ at 3.3 Å", "NdMg₂ ends, before relaxing and in one cell of its face, in Nd, Mg at 0.6 Å, Nd at 1.2 Å", "the potential has no spin, and was given La in place of Nd"], "other_endings": ["in the same DFT with NdMg₂ ending in Mg₃, Nd at 1.9 Å, Mg at 2.5 Å, which ranks 0.64 J/m² behind: contact potential −0.45 eV and work of separation 0.28 J/m², with a bare work function of 3.85 eV for NdMg₂ and Mg–C nearest across (its joined cell's furthest atom, of Nd, moved 0.20 Å)"], "bonding": "shortest distance across 2.58 Å (Nd–C, the film's atom first); contacts within 1.17 times their covalent radii and 0.7 Å of both atoms' shortest: Nd–C 32.2 per nm² at 2.58–3.23 Å", "structure": {"cell_A": [[-1.228, -10.635, 0.0], [8.596, -6.381, 0.0], [0.0, 0.0, 40.32]], "symbols": "C C C C C C C C C C C C C C C C C C C C C C C C C C C C C C C C C C C C C C C C C C C C C C C C C C C C C C C C C C C C C C C C C C C C C C C C C C C C C C C C C C C C C C C C C C C C C C C C C C C C C C C C C C C C C C C C C C C C C C C C C C C C C C C C C C C C C C C C C C C C C C C C C C C C C C C C Mg Mg Mg Nd Mg Nd Mg Mg Mg Nd Mg Nd Mg Mg Mg Nd Mg Nd Mg Mg Mg Nd Mg Nd Mg Mg Mg Nd Mg Nd Mg Mg Mg Nd Mg Nd Mg Mg Mg Nd Mg Nd Mg Mg Mg Nd Mg Nd Mg Mg Mg Nd Mg Nd", "substrate_atoms": 152, "positions_from_the_learned_potential_A": [[2.44, -12.77, 7.42], [2.44, -11.35, 7.42], [2.45, -12.76, 10.93], [3.68, -12.06, 10.93], [2.5, -12.72, 14.43], [2.5, -11.31, 14.43], [2.52, -12.73, 17.74], [3.74, -12.02, 17.71], [1.21, -10.64, 7.42], [1.21, -9.22, 7.42], [1.22, -10.64, 10.93], [2.45, -9.93, 10.93], [1.27, -10.6, 14.44], [1.27, -9.18, 14.43], [1.28, -10.61, 17.91], [2.51, -9.9, 17.85], [-0.02, -8.51, 7.42], [-0.02, -7.09, 7.42], [-0.01, -8.51, 10.93], [1.22, -7.8, 10.93], [0.05, -8.48, 14.43], [0.04, -7.06, 14.42], [0.05, -8.47, 17.72], [1.28, -7.76, 17.71], [6.12, -14.89, 7.42], [6.12, -13.48, 7.42], [6.13, -14.89, 10.93], [7.36, -14.18, 10.93], [6.18, -14.85, 14.41], [6.18, -13.43, 14.41], [6.19, -14.85, 17.55], [7.43, -14.15, 17.59], [4.89, -12.77, 7.42], [4.89, -11.35, 7.42], [4.91, -12.76, 10.93], [6.13, -12.06, 10.93], [4.95, -12.72, 14.42], [4.95, -11.31, 14.41], [4.96, -12.72, 17.64], [6.19, -12.02, 17.71], [3.66, -10.64, 7.42], [3.66, -9.22, 7.42], [3.68, -10.64, 10.93], [4.91, -9.93, 10.93], [3.72, -10.6, 14.43], [3.72, -9.18, 14.43], [3.74, -10.6, 17.72], [4.96, -9.9, 17.59], [2.44, -8.51, 7.42], [2.44, -7.09, 7.42], [2.45, -8.51, 10.93], [3.68, -7.8, 10.93], [2.5, -8.48, 14.43], [2.5, -7.06, 14.42], [2.51, -8.47, 17.74], [3.74, -7.77, 17.63], [1.21, -6.39, 7.42], [1.21, -4.97, 7.42], [1.22, -6.38, 10.93], [2.45, -5.67, 10.93], [1.27, -6.35, 14.42], [1.27, -4.93, 14.42], [1.29, -6.36, 17.64], [2.51, -5.65, 17.61], [-0.02, -4.26, 7.42], [-0.02, -2.84, 7.42], [-0.01, -4.26, 10.93], [1.22, -3.55, 10.93], [0.05, -4.22, 14.43], [0.04, -2.8, 14.42], [0.06, -4.23, 17.71], [1.29, -3.51, 17.59], [7.35, -12.77, 7.42], [7.35, -11.35, 7.42], [7.36, -12.76, 10.93], [-0.01, -5.67, 10.93], [7.41, -12.73, 14.41], [7.41, -11.31, 14.42], [7.42, -12.73, 17.71], [0.07, -5.65, 17.71], [6.12, -10.64, 7.42], [6.12, -9.22, 7.42], [6.13, -10.64, 10.93], [7.36, -9.93, 10.93], [6.18, -10.6, 14.42], [6.18, -9.18, 14.41], [6.2, -10.6, 17.71], [7.43, -9.89, 17.7], [4.89, -8.51, 7.42], [4.89, -7.09, 7.42], [4.91, -8.51, 10.93], [6.13, -7.8, 10.93], [4.95, -8.47, 14.42], [4.95, -7.05, 14.41], [4.97, -8.47, 17.55], [6.2, -7.77, 17.61], [3.66, -6.39, 7.42], [3.66, -4.97, 7.42], [3.68, -6.38, 10.93], [4.91, -5.67, 10.93], [3.72, -6.34, 14.42], [3.72, -4.93, 14.41], [3.74, -6.35, 17.61], [4.97, -5.64, 17.59], [2.44, -4.26, 7.42], [2.44, -2.84, 7.42], [2.45, -4.26, 10.93], [3.68, -3.55, 10.93], [2.5, -4.22, 14.41], [2.5, -2.8, 14.42], [2.51, -4.23, 17.55], [3.74, -3.51, 17.62], [1.21, -2.13, 7.42], [-0.02, -11.35, 7.42], [1.22, -2.13, 10.93], [1.22, -12.06, 10.93], [1.27, -2.09, 14.43], [0.04, -11.31, 14.43], [1.28, -2.1, 17.72], [1.28, -12.03, 17.84], [8.58, -6.39, 7.42], [7.35, -15.6, 7.42], [8.59, -6.38, 10.93], [-0.01, -9.93, 10.93], [-1.19, -10.61, 14.43], [7.41, -15.57, 14.42], [-1.18, -10.6, 17.75], [0.05, -9.89, 17.85], [7.35, -8.51, 7.42], [7.35, -7.09, 7.42], [7.36, -8.51, 10.93], [-0.01, -1.42, 10.93], [7.41, -8.48, 14.42], [7.4, -7.06, 14.42], [7.43, -8.47, 17.64], [0.05, -1.39, 17.7], [6.12, -6.39, 7.42], [6.12, -4.97, 7.42], [6.13, -6.38, 10.93], [7.36, -5.67, 10.93], [6.18, -6.34, 14.41], [6.18, -4.93, 14.41], [6.19, -6.35, 17.61], [7.42, -5.64, 17.62], [4.89, -4.26, 7.42], [3.66, -13.48, 7.42], [4.91, -4.26, 10.93], [4.91, -14.18, 10.93], [4.95, -4.22, 14.42], [3.73, -13.43, 14.42], [4.96, -4.22, 17.61], [4.96, -14.14, 17.6], [6.4, -6.71, 32.9], [3.34, -6.35, 32.89], [5.17, -3.88, 32.9], [2.11, -3.52, 31.1], [4.98, -5.65, 30.44], [7.84, -7.77, 29.9], [3.54, -4.59, 27.96], [6.62, -4.94, 27.96], [4.78, -7.42, 27.96], [7.85, -7.78, 26.12], [2.11, -3.52, 25.48], [4.98, -5.65, 24.81], [0.68, -2.46, 22.99], [2.56, -13.43, 23.02], [1.9, -5.28, 23.0], [4.97, -5.65, 21.04], [1.66, -7.01, 20.59], [2.2, -3.43, 20.13], [0.26, -6.0, 32.9], [5.8, -12.02, 32.89], [7.63, -9.55, 32.9], [4.56, -9.19, 31.1], [7.43, -11.32, 30.44], [1.7, -7.06, 29.9], [6.0, -10.26, 27.96], [0.48, -4.23, 27.96], [7.23, -13.09, 27.96], [1.71, -7.07, 26.12], [4.57, -9.19, 25.48], [7.44, -11.32, 24.78], [3.1, -8.11, 23.02], [6.2, -8.51, 22.99], [4.37, -10.98, 23.0], [7.43, -11.32, 20.43], [4.22, -12.74, 20.59], [4.44, -9.17, 20.13], [2.71, -11.67, 32.9], [0.89, -0.68, 32.89], [1.49, -8.84, 32.9], [7.02, -14.86, 31.1], [1.29, -10.61, 30.44], [4.16, -12.73, 29.9], [-0.14, -9.56, 27.96], [2.93, -9.9, 27.96], [2.32, -1.75, 27.96], [4.16, -12.74, 26.12], [7.03, -14.87, 25.48], [1.3, -10.61, 24.81], [5.62, -13.8, 22.99], [0.07, -7.77, 23.0], [8.05, -6.05, 23.03], [1.29, -10.61, 20.85], [7.8, -7.84, 20.59], [7.06, -14.99, 20.13]], "relaxed_positions_A": [[2.44, -12.77, 7.42], [2.44, -11.35, 7.42], [2.45, -12.76, 10.93], [3.68, -12.06, 10.93], [2.43, -12.73, 14.29], [2.43, -11.31, 14.3], [2.54, -12.8, 17.67], [3.77, -12.09, 17.64], [1.21, -10.64, 7.42], [1.21, -9.22, 7.42], [1.22, -10.64, 10.93], [2.45, -9.93, 10.93], [1.2, -10.6, 14.31], [1.2, -9.18, 14.3], [1.31, -10.67, 17.8], [2.55, -9.96, 17.74], [-0.02, -8.51, 7.42], [-0.02, -7.09, 7.42], [-0.01, -8.51, 10.93], [1.22, -7.8, 10.93], [-0.03, -8.47, 14.28], [-0.03, -7.06, 14.28], [0.08, -8.53, 17.64], [1.32, -7.82, 17.63], [6.12, -14.89, 7.42], [6.12, -13.48, 7.42], [6.13, -14.89, 10.93], [7.36, -14.18, 10.93], [6.11, -14.85, 14.27], [6.11, -13.44, 14.27], [6.22, -14.91, 17.44], [7.45, -14.21, 17.49], [4.89, -12.77, 7.42], [4.89, -11.35, 7.42], [4.91, -12.76, 10.93], [6.13, -12.06, 10.93], [4.88, -12.72, 14.28], [4.89, -11.31, 14.28], [4.99, -12.79, 17.6], [6.22, -12.08, 17.6], [3.66, -10.64, 7.42], [3.66, -9.22, 7.42], [3.68, -10.64, 10.93], [4.91, -9.93, 10.93], [3.66, -10.6, 14.29], [3.66, -9.18, 14.28], [3.78, -10.66, 17.63], [5.0, -9.96, 17.49], [2.44, -8.51, 7.42], [2.44, -7.09, 7.42], [2.45, -8.51, 10.93], [3.68, -7.8, 10.93], [2.43, -8.47, 14.29], [2.43, -7.06, 14.28], [2.55, -8.54, 17.66], [3.77, -7.83, 17.53], [1.21, -6.39, 7.42], [1.21, -4.97, 7.42], [1.22, -6.38, 10.93], [2.45, -5.67, 10.93], [1.2, -6.35, 14.28], [1.2, -4.93, 14.27], [1.32, -6.42, 17.59], [2.54, -5.7, 17.58], [-0.02, -4.26, 7.42], [-0.02, -2.84, 7.42], [-0.01, -4.26, 10.93], [1.22, -3.55, 10.93], [-0.02, -4.21, 14.28], [-0.03, -2.8, 14.28], [0.08, -4.29, 17.59], [1.31, -3.57, 17.51], [7.35, -12.77, 7.42], [7.35, -11.35, 7.42], [7.36, -12.76, 10.93], [-0.01, -5.67, 10.93], [7.34, -12.72, 14.27], [7.35, -11.31, 14.27], [7.45, -12.79, 17.58], [0.08, -5.71, 17.6], [6.12, -10.64, 7.42], [6.12, -9.22, 7.42], [6.13, -10.64, 10.93], [7.36, -9.93, 10.93], [6.11, -10.6, 14.27], [6.12, -9.18, 14.27], [6.23, -10.66, 17.58], [7.46, -9.96, 17.59], [4.89, -8.51, 7.42], [4.89, -7.09, 7.42], [4.91, -8.51, 10.93], [6.13, -7.8, 10.93], [4.89, -8.47, 14.27], [4.89, -7.06, 14.26], [5.0, -8.54, 17.45], [6.22, -7.83, 17.57], [3.66, -6.39, 7.42], [3.66, -4.97, 7.42], [3.68, -6.38, 10.93], [4.91, -5.67, 10.93], [3.66, -6.34, 14.26], [3.66, -4.93, 14.27], [3.77, -6.42, 17.56], [4.99, -5.7, 17.52], [2.44, -4.26, 7.42], [2.44, -2.84, 7.42], [2.45, -4.26, 10.93], [3.68, -3.55, 10.93], [2.43, -4.22, 14.27], [2.43, -2.8, 14.28], [2.53, -4.29, 17.48], [3.77, -3.58, 17.55], [1.21, -2.13, 7.42], [-0.02, -11.35, 7.42], [1.22, -2.13, 10.93], [1.22, -12.06, 10.93], [1.2, -2.09, 14.29], [-0.02, -11.31, 14.3], [1.31, -2.16, 17.64], [1.31, -12.09, 17.74], [8.58, -6.39, 7.42], [7.35, -15.6, 7.42], [8.59, -6.38, 10.93], [-0.01, -9.93, 10.93], [-1.25, -10.6, 14.28], [7.34, -15.56, 14.27], [-1.15, -10.66, 17.66], [0.08, -9.95, 17.75], [7.35, -8.51, 7.42], [7.35, -7.09, 7.42], [7.36, -8.51, 10.93], [-0.01, -1.42, 10.93], [7.34, -8.47, 14.28], [7.34, -7.05, 14.27], [7.46, -8.53, 17.59], [0.07, -1.45, 17.64], [6.12, -6.39, 7.42], [6.12, -4.97, 7.42], [6.13, -6.38, 10.93], [7.36, -5.67, 10.93], [6.11, -6.34, 14.26], [6.11, -4.93, 14.26], [6.23, -6.41, 17.55], [7.45, -5.7, 17.53], [4.89, -4.26, 7.42], [3.66, -13.48, 7.42], [4.91, -4.26, 10.93], [4.91, -14.18, 10.93], [4.88, -4.22, 14.27], [3.66, -13.44, 14.28], [4.99, -4.29, 17.56], [5.0, -14.22, 17.57], [6.34, -6.71, 32.51], [3.28, -6.35, 32.51], [5.11, -3.88, 32.51], [2.05, -3.52, 30.71], [4.92, -5.65, 30.05], [7.78, -7.77, 29.51], [3.48, -4.59, 27.57], [6.56, -4.94, 27.57], [4.72, -7.42, 27.57], [7.79, -7.78, 25.73], [2.06, -3.52, 25.09], [4.94, -5.63, 24.35], [0.63, -2.47, 22.63], [2.54, -13.41, 22.72], [1.87, -5.28, 22.59], [4.95, -5.64, 20.21], [1.6, -7.03, 20.13], [2.33, -3.35, 19.9], [0.2, -6.0, 32.51], [5.74, -12.03, 32.51], [7.57, -9.55, 32.51], [4.5, -9.19, 30.71], [7.37, -11.32, 30.05], [1.64, -7.06, 29.51], [5.94, -10.27, 27.57], [0.42, -4.23, 27.57], [7.17, -13.1, 27.57], [1.65, -7.07, 25.73], [4.51, -9.19, 25.09], [7.41, -11.32, 24.42], [3.06, -8.08, 22.67], [6.16, -8.5, 22.61], [4.34, -10.97, 22.65], [7.43, -11.35, 20.06], [4.23, -12.67, 20.14], [4.34, -9.15, 19.88], [2.65, -11.67, 32.51], [0.83, -0.68, 32.51], [1.43, -8.85, 32.51], [6.96, -14.87, 30.71], [1.23, -10.61, 30.05], [4.1, -12.73, 29.51], [-0.2, -9.56, 27.57], [2.88, -9.91, 27.57], [2.26, -1.75, 27.57], [4.1, -12.75, 25.73], [6.97, -14.87, 25.09], [1.25, -10.6, 24.42], [5.56, -13.81, 22.59], [0.02, -7.76, 22.63], [7.99, -6.07, 22.69], [1.25, -10.57, 20.64], [7.81, -7.91, 20.13], [7.04, -15.15, 19.88]], "largest_force_eV_per_A": 0.191}, "notes_on_the_results": {"warnings": ["C has few states at its Fermi level, which its faces, strain or doping can therefore move, and it's calculated without spin–orbit coupling. On this k-mesh its slab shows a gap of 0.26 eV, within which that level is unsure, and the standard errors allow half of it."]}, "run_times": ["structure search with the learned potential PET-MAD and D3 (206 atoms): 768 s on 16 vCPUs (Intel Xeon).", "r²SCAN+rVV10 relaxation of a slab in our DFT code, 5 runs (54 to 206 atoms): 56 to 1,283 s each on 16 vCPUs (AMD EPYC, Intel Xeon).", "r²SCAN+rVV10 single point of a slab in our DFT code, 2 runs (206 atoms): 412 to 508 s each on 60 vCPUs (AMD EPYC).", "r²SCAN+rVV10 single point of a slab in our DFT code, 3 runs (54 to 152 atoms): 47 to 166 s each on 16 vCPUs (AMD EPYC)."]}